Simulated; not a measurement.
{"step": "SiH3Cl* → SiH3* + Cl*", "covered_by": "CH3O*, 12 in the cell, or 7.8 a nm²", "face": "NbSi₂(10-12)", "about": "Part of a network of reactions for the thermal atomic layer deposition of NbSi2 on itself. The slab was cut from the crystal at rev-vdW-DF2's lattice (a = 4.810, c = 6.607 Å), and is 7.6 Å thick, with its lowest 52% of atoms held and Si outermost. In rev-vdW-DF2 it had the lowest surface energy, by only 1 to 3%, of 24 endings of 6 low-index faces that aren't polar, each in its smallest cell, at chemical potentials midway between those of the film's equilibria with its two neighbouring solids. In rev-vdW-DF2's tests of this slab with Cl, CO and an adatom, a finer k-mesh than the energies' moved an energy of adsorption by up to 0.006 eV (0.5%), a wider cell (where the site was the same) by 0.01 eV (1.0%), and more held layers by 0.03 eV (2.5%), where the percentages are of those energies' mean size.", "method": "Plane-wave PAW DFT in our DFT code. rev-vdW-DF2 made the structures and vibrations, from starts that learned potentials proposed, and r²SCAN+rVV10, optB88-vdW and RPBE are single points on those structures. optB88-vdW is close kin to rev-vdW-DF2, so their agreement shows little. RPBE has no dispersion, so it binds large fragments too weakly, to the slab and to each other. A star marks what is adsorbed. Energies are electronic, with no zero-point energy unless they say so. PET-MAD ran with D3 dispersion. The slab is Nb27Si60, with its lowest 45 atoms held, in a cell of 1.53 nm² by 27.5 Å, with a dipole correction. Its k-mesh is 2×2 shifted for structures and 3×3 shifted for energies, which are extrapolated from a Gaussian smearing of 0.2 eV. Each energy had a search for lower electronic states. rev-vdW-DF2's also tested for a magnet, and the other methods have spin only where it found one. In a bond or a structure the slab's atoms are marked (s) and the layer's (l), and z is from the slab's highest atom under the layer alone. Atoms count as bonded within 1.22 times the sum of their covalent radii plus 0.1 Å, and hollows of different stacking aren't told apart. Wavenumbers are with the slab held still, so by the reduced mass the stretch of a bond to one of its atoms is too low, by up to about half where that atom is much the lighter. The layer is held still too, so the stretch of a heavy atom's bond to one of its light atoms can be several times too low. The layer's copies are spectators, and whatever the equation names is added to them. Every structure has that same count, which stay whole on the slab but are arranged anew, and its energy is taken against the layer alone, as its own search arranged it, which needn't be the lowest way. What is added can squeeze the spectators into the rest of a small cell, which can cost more than on a wide face at this coverage. Only a metal atom that is added, bare or in a complex, may bond to spectators, and not if one of its ligands is their like. Any other bond to one counts as another species, and so as another step. Whether such a layer would form, or last at a process's temperature, isn't tested here. Each reactant and product is at its lowest found, in a cell of its own with the whole layer. But SiH3Cl* was sought by landing the free molecule, so a lower form may lie behind a barrier. A path may pass through such a form, and the values still count from the given one.", "the_layer_alone_in_rev-vdW-DF2": {"copies_by_their_bonds": {"O to 1 Nb and 1 Si": 9, "O to 1 Si": 3}, "it_rebuilds_the_face": "It moves atoms of the slab by up to about 1.1 Å."}, "search": "The learned potential PET-MAD began 18 scans and 40 guesses with the bonds half made, tried tops in 64 further arrangements of the spectators, and refined the lowest. DFT tried 2 of its lowest paths, and a lower one may exist. Moves between sites, of the spectators too, are taken to be faster than the step.", "known_errors": ["Against 15 barriers of small molecules on Ru, Rh, Ir and NiAl, derived from measurements (three are those of functionals that match molecular beams, one of them RPBE), the mean absolute error was 0.41 eV (46% of the mean size) in rev-vdW-DF2, 0.50 (55%) in r²SCAN+rVV10, 0.35 (39%) in optB88-vdW and 0.16 (18%) in RPBE. On average rev-vdW-DF2 put the 7 from the gas 0.56 eV (77%) too low, the 5 splittings on the surface 0.29 eV (31%) too low and the 3 recombinations 0.28 eV (22%) too high. In rev-vdW-DF2, 29 differences between them of over 0.2 eV (0.87 on average) were 58% off, and 86% had the right sign. So rev-vdW-DF2 missed our pass mark (0.2 eV and 25%, with differences under 50% off and 85% right in sign). RPBE met it. Trends between faces are barely tested. No measured case had a halogen, a precursor or a large ligand, or was on Mo or a silicide.", "That check is of clean faces. Among spectators only two values were checked, water's binding among O on Ru and CO's barrier to burning among O on Rh (with 0.44 of a layer, against the measured 0.5), and the mean absolute error was 0.18 eV (20% of the mean size) in rev-vdW-DF2, 0.33 (37%) in r²SCAN+rVV10, 0.18 (21%) in optB88-vdW and 0.27 (30%) in RPBE. These are too few for a pass.", "A lower arrangement may exist. A fragment that is no step's reactant has seldom had such a start.", "Of 161 random states and tops on covered faces, a search twice as long from another seed found one lower by over 0.1 eV for 29 (18%), by 1.12 eV at most, and only a higher one for 25. It found one for 1 of the 2 that had none.", "In 14 random cases with no spin in the narrower cells, VASP's r²SCAN+rVV10 gave the saddles' heights over their two ends within 0.008 eV of this program's on average (1.0% of their mean size), and 0.04 eV at worst."], "outcome": "The top is a saddle that was converged on DFT's forces, with a negative curvature along its mode. DFT relaxations from its two sides gave the structures before and after it. Those could stop at 0.05 eV/Å, so either may be a shelf and no true minimum.", "top_above_the_reactants_eV": {"covered": {"rev-vdW-DF2": 1.8, "r²SCAN+rVV10": 1.88, "optB88-vdW": 2.01, "RPBE": 2.94, "range": "1.14 eV, 53% of their mean size (0.21 eV without RPBE)"}, "clean": {"rev-vdW-DF2": 0.22, "r²SCAN+rVV10": 0.23, "optB88-vdW": 0.28, "RPBE": 0.24}}, "top_above_the_free_molecule_eV": {"covered": {"rev-vdW-DF2": 1.56, "r²SCAN+rVV10": 1.63, "optB88-vdW": 1.67, "RPBE": 3.06, "range": "1.50 eV, 76% of their mean size (0.11 eV without RPBE)", "signs": "agree"}, "clean": {"rev-vdW-DF2": -0.78, "r²SCAN+rVV10": -0.8, "optB88-vdW": -0.57, "RPBE": 0.02}}, "top_above_the_products_eV": {"covered": {"rev-vdW-DF2": 1.43, "r²SCAN+rVV10": 1.51, "optB88-vdW": 1.45, "RPBE": 1.5, "range": "0.08 eV, 5% of their mean size (0.08 eV without RPBE)"}, "clean": {"rev-vdW-DF2": 0.83, "r²SCAN+rVV10": 0.93, "optB88-vdW": 0.97, "RPBE": 0.77}}, "reaction_energy_eV": {"covered": {"rev-vdW-DF2": 0.37, "r²SCAN+rVV10": 0.37, "optB88-vdW": 0.55, "RPBE": 1.44, "range": "1.07 eV, 157% of their mean size (0.18 eV without RPBE)", "signs": "agree"}, "clean": {"rev-vdW-DF2": -0.61, "r²SCAN+rVV10": -0.7, "optB88-vdW": -0.69, "RPBE": -0.53}}, "rise_of_the_top_from_the_clean_face_eV": {"rev-vdW-DF2": 2.34, "r²SCAN+rVV10": 2.43, "optB88-vdW": 2.24, "RPBE": 3.04, "range": "0.80 eV, 32% of their mean size (0.19 eV without RPBE)", "signs": "agree"}, "rates": {"about": "By transition-state theory, at kT/h over the highest in free energy of the top and the two sides, with no tunnelling, diffusion or count of equivalent paths. Where two fragments meet, a constant is per site, and is to be multiplied by both coverages. The adsorbate's atoms vibrate harmonically on a rigid slab, with imaginary modes and those under 50 cm⁻¹ raised to that, which understates the entropy of what is loosely bound. They leave out the layer's own vibrations and the entropy of its arrangements.", "°C": [200, 300, 400], "forward": {"rev-vdW-DF2_zero_point_change_to_the_top_eV": -0.02, "rev-vdW-DF2_prefactor_over_the_top_at_300_°C_per_s": "1.0e+10", "log10_rate_constant_per_s": {"rev-vdW-DF2": [-8.9, -5.7, -3.4], "r²SCAN+rVV10": [-9.8, -6.4, -4.0], "optB88-vdW": [-11.1, -7.5, -4.9], "RPBE": [-21.1, -15.7, -11.9], "range": [12.2, 10.0, 8.5], "range_without_RPBE": [2.2, 1.8, 1.5]}}, "backward": {"rev-vdW-DF2_zero_point_change_to_the_top_eV": -0.01, "rev-vdW-DF2_prefactor_over_the_top_at_300_°C_per_s": "4.4e+12", "log10_rate_constant_per_s": {"rev-vdW-DF2": [-2.6, 0.1, 2.0], "r²SCAN+rVV10": [-3.4, -0.6, 1.4], "optB88-vdW": [-2.8, -0.1, 1.8], "RPBE": [-3.3, -0.5, 1.5], "range": [0.8, 0.7, 0.6], "range_without_RPBE": [0.8, 0.7, 0.6]}}, "from_the_gas": {"about": "Of an ideal gas that is trapped at every collision, and then either leaves or takes this step, on 15 sites a nm². It assumes a free way to where the path begins, which may be a ready hole in the layer, so the real chance may be orders of magnitude lower.", "collisions_per_site_and_s_at_10_Pa": [9900.0, 9000.0, 8300.0], "log10_chance_per_collision_if_the_way_in_is_free": {"rev-vdW-DF2": [-21.7, -18.7, -16.6], "r²SCAN+rVV10": [-22.5, -19.3, -17.1], "optB88-vdW": [-22.9, -19.7, -17.4], "RPBE": [-37.7, -31.9, -27.8], "range": [16.0, 13.2, 11.2], "range_without_RPBE": [1.2, 1.0, 0.8]}}}, "in_rev-vdW-DF2": {"apart": {"SiH3Cl*": "it lies clear of the slab", "Cl*": "Cl to 2 Nb", "SiH3*": "Si to 2 Nb and 2 Si; H to 1 Nb"}, "along_the_path": {"before": {"eV_against_the_top_on_the_structures_mesh": -0.36, "parting_Si1–Cl5_Å": 2.18, "bonded": "Si to 2 Nb and 1 Si; H to 1 Nb (×2)"}, "top": {"eV_against_the_top_on_the_structures_mesh": 0.0, "parting_Si1–Cl5_Å": 3.04, "bonded": "Si to 2 Nb and 2 Si; H to 1 Nb (×2); Cl to 1 Si"}, "after": {"eV_against_the_top_on_the_structures_mesh": -0.02, "parting_Si1–Cl5_Å": 3.35, "bonded": "Si to 2 Nb and 2 Si; H to 1 Nb (×2); Cl to 1 Si"}}, "at_the_top": {"bonds_to_the_slab_Å": {"Si1–Nb(s)": [2.42, 2.64], "Si1–Si(s)": [2.74, 2.76], "H3–Nb(s)": [1.91], "H4–Nb(s)": [1.86], "Cl5–Si(s)": [2.25]}, "own_bonds_Å": {"Si1–H2": 1.49, "Si1–H3": 1.6, "Si1–H4": 1.73}, "bader_charge_e": -1.02, "bader_charges_e": {"Si1": 1.4, "H2": -0.62, "H3": -0.6, "H4": -0.48, "Cl5": -0.71}, "work_function_eV": {"the_layer_alone": 2.75, "with_it": 3.07}, "wavenumbers_cm-1": "35 113 163 224 237 335 482 543 547 758 1007 1385 1640 1655 2146", "to_the_nearest_spectators_Å": ["Si1–H(l) 2.81", "Si1–O(l) 3.05", "Si1–O(l) 3.08"], "structure_Å": "Si1 0.00 0.00 0.37; H2 -0.53 0.06 1.77; H3 1.10 -1.13 0.66; H4 -0.08 1.70 0.10; Cl5 2.51 1.11 1.68; Nb(s) 0.05 1.26 -1.70; Nb(s) 1.45 -1.58 -1.17; Si(s) -2.35 0.33 -1.00; Si(s) 2.49 0.75 -0.54; H(l) 0.16 2.25 2.05; O(l) -1.08 -2.70 1.28; O(l) -2.95 -0.85 0.11"}}, "notes": ["SiH3Cl* is bound differently on the clean face (Si to 2 Nb and 1 Si; H to 1 Nb (×2)), so the two faces' values are of unlike states.", "In RPBE the reactant lies above the free molecule at this structure, so barriers and rates from that state mean little there."], "doubts": ["Some of these results are doubtful; see the notes after them."], "notes_on_the_results": {"doubts": ["SiH3Cl*, with the layer, moves an atom of the slab by about 1.07 Å, so it doesn't simply lie on the face as that was cut.", "In rev-vdW-DF2 2 of 5 starts of SiH3Cl* didn't stay as they were. The lowest of those became SiH2Cl* + H*, 0.66 eV above the given state, which may be short-lived.", "On PET-MAD 14 of 112 starts of SiH3Cl* broke up, so it may split where it reaches the slab, as most of those starts put it in a ready hole in the layer. Its state is only the lowest that stayed whole.", "In rev-vdW-DF2 1 of 4 starts of SiH3Cl* on the clean face didn't stay as they were. The lowest of those became SiH2Cl* + H*, 0.10 eV above the given state, which may be short-lived.", "Cl*, with the layer, moves an atom of the slab by about 1.13 Å, so it doesn't simply lie on the face as that was cut.", "SiH3*, with the layer, moves an atom of the slab by about 1.08 Å, so it doesn't simply lie on the face as that was cut.", "On a rigid slab the saddle has no imaginary mode, so its lowest one is left out of the rates.", "The top, with the layer, moves an atom of the slab by about 1.16 Å, so it doesn't simply lie on the face as that was cut.", "In rev-vdW-DF2 the minimum just after the top is shallow, and lies about 1.41 eV above the products' own states. The way on from there wasn't followed, so the barrier may be too low."]}, "run_times": ["a search for a fragment's layers with the learned potential PET-MAD (197 atoms): 9,747 s on 16 vCPUs (AMD EPYC).", "anneals by molecular dynamics, and relaxations with a learned potential, and not DFT (147 atoms): 68 s on one shared H100.", "relaxations with a learned potential, and not DFT (147 atoms): 2 s on one shared H100.", "rev-vdW-DF2 relaxation of a slab in our DFT code, 5 runs (147 atoms): 166 to 623 s each on 16 vCPUs (AMD EPYC, Intel Xeon).", "rev-vdW-DF2 single point on a slab in our DFT code, with a search for lower electronic states, 4 runs (147 to 152 atoms): 52 to 864 s each on 16 vCPUs (AMD EPYC, Intel Xeon).", "a search for a fragment's poses with the learned potential PET-MAD (92 atoms): 336 s on 16 vCPUs (AMD EPYC).", "a search for a step's saddles with the learned potential PET-MAD, 2 runs (92 to 152 atoms): 671 to 5,020 s each on 16 vCPUs (AMD EPYC, Intel Xeon).", "a search for a fragment's poses among spectators with the learned potential PET-MAD (152 atoms): 2,838 s on 16 vCPUs (Intel Xeon).", "rev-vdW-DF2 search for a saddle and its ends in our DFT code, with the learned potential PET-MAD choosing the steps (152 atoms): 2,010 s on 16 vCPUs (Intel Xeon).", "r²SCAN+rVV10 single point on a slab in our DFT code, with a search for lower electronic states, 2 runs (147 to 152 atoms): 303 to 422 s each on 16 vCPUs (Intel Xeon).", "optB88-vdW single point on a slab in our DFT code, with a search for lower electronic states, 2 runs (147 to 152 atoms): 63 to 114 s each on 16 vCPUs (AMD EPYC, Intel Xeon).", "RPBE single point on a slab in our DFT code, with a search for lower electronic states, 2 runs (147 to 152 atoms): 59 to 78 s each on 16 vCPUs (AMD EPYC, Intel Xeon).", "rev-vdW-DF2 force constants of an adsorbate by finite differences in our DFT code (152 atoms): 1,699 s on 16 vCPUs (Intel Xeon)."]}